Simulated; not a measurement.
{"formula": "YCu4In", "space_group": "F-43m", "property": "orbital make-up of the electronic states", "method": {"name": "r²SCAN, with Löwdin's projections of the states", "program": "our DFT code", "known_error": "In our tests on 61 crystals, our DFT code and VASP agreed within 0.05 eV on a centre and 1 point on a share nine times in ten, but another choice of orbitals often changes a share by 10 to 60% of itself, and typically moves a centre by 0.1 eV, or by 0.3 for an early metal's d and 0.7 for a metal's p."}, "notes": ["Our DFT code projects the states on free atoms' orbitals, made orthogonal by Löwdin's method, and our own script averages over energy, so counts and shares are approximate.", "A shell's centre is the mean energy of the middle 80% of its filled states, over all its element's atoms, and its marks are the means around their 10% and 90% points. Its count includes its share of the bonds, so a formally empty shell has one too.", "Energies are from the Fermi level, and states are counted down to −12 eV, or −17 for Y 4d, In 5s and In 5p. A shell may have gaps between its marks, so its centre is a mean and needn't be a level. Weight in a distant band can pull a mark far out, and the centre too.", "Densities of states are of both spins, and are converged to about 5%, except beside narrow peaks and in dips. Those at the Fermi level are averaged over about 0.1 eV, so beside a steep edge they take in its tail.", "The rest of the states lies in shells that aren't named, such as most elements' outer s, or in no orbital, as between the atoms. Most metals' empty p shells aren't projected on, so their neighbours' counts and shares take in part of that weight.", "The d shell of Y is wide enough to take in part of the neighbours' states, so its weight in the filled states and at the Fermi level can be too high.", "These states are calculated without spin–orbit coupling, which would split In 5p."], "caution": "The crystal's structure or ground state is in some doubt; see the notes after the results.", "structure": {"cell": {"a": 7.178}, "sites": [["Y", "4a", 0, 0, 0], ["Cu", "16e", 0.6245, 0.6245, 0.6245], ["In", "4c", 0.25, 0.25, 0.25]], "relaxed_in": "r²SCAN", "starting_structure": "a calculated one from the Materials Project"}, "values": {"filled_shells": {"Y 4d": {"electrons_per_atom": 2.4, "centre_eV": -3.06, "lower_mark_eV": -6.1, "upper_mark_eV": -0.6}, "Cu 3d": {"electrons_per_atom": 9.7, "centre_eV": -3.19, "lower_mark_eV": -4.2, "upper_mark_eV": -2.1}, "In 5s": {"electrons_per_atom": 1.2, "centre_eV": -6.29, "lower_mark_eV": -8.3, "upper_mark_eV": -2.1}, "In 5p": {"electrons_per_atom": 2.9, "centre_eV": -2.8, "lower_mark_eV": -6.0, "upper_mark_eV": -0.5}}, "states_at_the_fermi_level_per_eV_per_atom": 0.035, "mean_states_per_eV_per_atom_in_ranges_from_the_fermi_level": {"−1.5 to 0 eV": 0.45, "−0.3 to 0 eV": 0.14, "0 to 0.3 eV": 0.016, "0 to 1.5 eV": 0.32}, "shares_at_the_fermi_level_percent": {"In 5p": 38, "Y 4d": 28, "Cu 3d": 19, "the rest": 15}, "states_at_the_fermi_level_per_eV_per_atom_of_its_element": {"Y 4d": 0.059, "Cu 3d": 0.01, "In 5s": 0.0, "In 5p": 0.08}}, "ground_state": {"method": "r²SCAN", "program": "our DFT code", "energy_above_hull_meV_per_atom": 0, "magnetic_order": "none"}, "notes_on_the_results": {"notes": ["Within 1.5 eV of the Fermi level the density of states, per eV and atom and averaged over about 0.1 eV, is highest (0.73) at +1.20 eV. It stays above half of that from +0.83 to +1.48 eV. Within 1.5 eV of the Fermi level it is lowest (0.015) at +0.15 eV.", "The remaining notes are on the crystal's structure and ground state.", "The ground state's bands, in r²SCAN, touch or overlap only slightly, and that functional can close a real gap."]}, "run_times": {"this_property": ["Our DFT code, r²SCAN single point with density of states (6 atoms, 9×9×9 k-mesh, 16×16×16 k-mesh for the density of states): 42 s on 4 vCPUs (AMD EPYC)."]}}